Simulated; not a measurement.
{"formula": "TlRuH2Cl8", "space_group": "P-1", "property": "refractive index and optical absorption", "method": {"name": "r²SCAN+rVV10 by independent particles, moved to HSE06's gap, without excitons, local fields, phonons or spin–orbit coupling", "program": "dft", "known_error": "We have no test on magnets, and in our tests on 54 other crystals with direct gaps over 1.2 eV, it missed the refractive index measured below the gap by 3% on average."}, "notes": ["Spin–orbit coupling, which is left out, may change the gap and this spectrum.", "The onsets share the error of HSE06's gap. In our one test on a magnet of a 4d or 5d metal HSE06's gap was about 2 eV wider than the measured one, and in 44 magnetic insulators of 3d metals it missed by 0.7 eV on average.", "The remaining notes are on the crystal's structure and ground state.", "Without a U, the gap in r²SCAN+rVV10 of a compound with moments on an open d shell can be several times too narrow.", "The magnetic orders were compared without spin–orbit coupling, which is strong on Ru, and can change which is lowest.", "r²SCAN+rVV10 can choose the wrong magnetic order, or give one to a crystal that really has none."], "caution": "Some of these results are doubtful; see the notes after them.", "structure": {"cell": {"a": 5.954, "b": 6.263, "c": 7.353, "alpha": 88.01, "beta": 88.27, "gamma": 84.94}, "sites": [["Tl", "1a", 0, 0, 0], ["Ru", "1b", 0, 0, 0.5], ["H", "2i", 0.2561, 0.3168, 0.2223], ["Cl", "2i", 0.2183, 0.817, 0.274], ["Cl", "2i", 0.2355, 0.8426, 0.727], ["Cl", "2i", 0.2277, 0.2857, 0.4683], ["Cl", "2i", 0.2764, 0.332, 0.0319]], "relaxed_in": "r²SCAN+rVV10", "starting_structure": "a calculated one from the Alexandria database"}, "values": {"refractive_index_at_long_wavelengths": 2.1, "electronic_permittivity": 4.4, "refractive_index_at_589_nm": 2.29, "refractive_index_at_589_nm_by_polarisation": {"at 42° from a": 1.98, "at 37° from b": 2.07, "perpendicular to the ab plane": 2.74}, "birefringence_at_long_wavelengths": 0.499, "birefringence_at_589_nm": 0.761, "abbe_number": null, "onset_of_direct_absorption_at_1_per_μm_eV": 2.42, "onset_above_band_gap_eV": 0.38, "onset_of_direct_absorption_at_10_per_μm_eV": 2.91, "direct_absorption_at_589_nm_per_μm": 0.22, "efficiency_of_an_ideal_solar_cell_0.5_μm_thick_by_direct_absorption_percent": 11.0}, "ground_state": {"method": "r²SCAN+rVV10", "program": "dft", "energy_above_hull_meV_per_atom": 17, "magnetic_order": "antiferromagnetic"}, "notes_on_the_results": {"notes": ["Every transition is moved up by 1.35 eV, which makes the least direct gap 2.04 eV, as in HSE06. That is also its band gap, to within 0.02 eV.", "The transition across r²SCAN+rVV10's least direct gap is forbidden or nearly so: its Kane energy 2|p|²/m is under 0.01 eV. The first transition at that point whose mean Kane energy is 1 eV or more lies 1.11 eV higher.", "Direct absorption that is under 1 per μm, but can still matter in a thick piece, begins at the least direct gap of 2.04 eV.", "Some polarisation reaches 1 per μm at 2.40 eV, and at 2.62 eV all of them do, a spread of 0.22 eV. The first polarisation lies at 41° from b and the last at 22° from a, 33° apart. In between, the strongest absorption falls back to 1.1 per μm, at 2.54 eV.", "Up to 9 eV, the mean ε₂, smoothed by 0.1 eV, has peaks of 7.8 at 3.1 eV, 3.0 at 3.8 eV, 3.9 at 5.9 eV and 4.0 at 7.3 eV.", "Light of 589 nm lies above the direct gap, so the index there is the real part of a complex one, which we haven't tested and which can change fast with the wavelength. The mean index rises by 0.2549 from 656 to 486 nm, for an Abbe number of 5.0, which doesn't count, since the crystal absorbs at or near those wavelengths.", "Sunlight (AM1.5G) offers 13.9 mA/cm² above the band gap of 2.03 eV, of which a film 500 nm thick on a mirror, with no reflection at its front, absorbs 7.0. With only the radiative loss of a perfect absorber with that gap, a film's efficiency would be 11.0%. That is as uncertain as the absorption near the edge.", "The shift exceeds the gap that it corrects, so the strength of the absorption near the edge is uncertain. Where that absorption is strong, the index is uncertain too, even at long wavelengths. In a magnet one shift for all transitions is crude, and those within an ion's own shell, which colour many such crystals, are missing. Local fields would lower the index and the absorption most for light polarised perpendicular to its chains. With Tl, spin–orbit coupling could lower the edge by anything from almost nothing to about 1.2 eV, and no value from this spectrum is corrected for that. If p, d or f levels of Tl form a band edge, spin–orbit coupling mixes them, which can brighten a weak or forbidden transition, though not one that parity forbids, and can shrink the spread between polarisations."]}, "run_times": {"this_property": ["HSE06 single point with band energies (24 atoms, 3×3×3 k-mesh, bands at 9 k-points, spin-polarised): 96 s on 32 vCPUs (Intel Xeon).", "r²SCAN+rVV10 single point with independent-particle optics (24 atoms, 72 k-points, 36-point k-mesh for the optics, 199 bands, k·p interpolation between the k-points, spin-polarised): 2.0 min on 16 vCPUs (Intel Xeon).", "r²SCAN+rVV10 single point with independent-particle optics (24 atoms, 72 k-points, 1 k-point for the optics, 45 empty bands, spin-polarised): 2.1 min on 16 vCPUs (Intel Xeon).", "Together these used 1.9 vCPU-hours."]}}